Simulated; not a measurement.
{"formula": "CsNaCuAs", "space_group": "P2_1/m", "property": "Bader charges", "method": {"name": "r²SCAN+rVV10, with Bader's analysis of the density", "program": "our DFT code", "known_error": "In our tests on over 100 crystals, our DFT code's and VASP's mean charges of an element differed by 0.01 e in the median, and by about 0.3 e at most, in perchlorates, where our DFT code's match a calculation with all the electrons."}, "notes": ["A Bader charge is not an oxidation state: in a salt it's usually smaller, and in an alloy it also counts how the atoms share the space.", "Our own script averages the atoms' charges, and gives any maximum of the density on a bond between two like atoms of a non-metal or metalloid to those atoms."], "caution": "The crystal's structure or ground state is in some doubt; see the notes after the results.", "structure": {"cell": {"a": 6.668, "b": 5.323, "c": 6.677, "beta": 100.07}, "sites": [["Cs", "2e", 0.4446, 0.25, 0.7891], ["Na", "2e", 0.908, 0.25, 0.5831], ["Cu", "2a", 0, 0, 0], ["As", "2e", 0.17, 0.25, 0.2609]], "relaxed_in": "r²SCAN+rVV10", "starting_structure": "a calculated one from the Open Quantum Materials Database"}, "values": {"mean_charges_e": {"Cs": 0.68, "Na": 0.79, "Cu": -0.1, "As": -1.37}, "mean_basin_volumes_Å3": {"Cs": 40.6, "Na": 11.2, "Cu": 21.7, "As": 43.2}}, "ground_state": {"method": "r²SCAN+rVV10", "program": "our DFT code", "energy_above_hull_meV_per_atom": 24, "magnetic_order": "none"}, "notes_on_the_results": {"notes": ["The remaining notes are on the crystal's structure and ground state.", "At its size, the gap in r²SCAN+rVV10 is typically 20 to 40% too narrow, by our tests, and can be under half the real one."]}, "run_times": {"this_property": ["Our DFT code, r²SCAN+rVV10 single point with Bader charges (8 atoms, 168 k-points): 54 s on 4 vCPUs (Intel Xeon)."]}}